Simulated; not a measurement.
{"formula": "GdNiGe2", "space_group": "Cmcm", "property": "Bader charges", "method": {"name": "r²SCAN, with Bader's analysis of the density", "program": "our DFT code", "known_error": "In our tests on over 100 crystals, our DFT code's and VASP's mean charges of an element differed by 0.01 e in the median, and by about 0.3 e at most, in perchlorates, where our DFT code's match a calculation with all the electrons."}, "notes": ["Sites are numbered by element in the order of the structure's list, and are given only where an element's atoms differ by 0.05 e or more.", "A Bader charge is not an oxidation state: in a salt it's usually smaller, and in an alloy it also counts how the atoms share the space.", "Our own script averages the atoms' charges, and gives any maximum of the density on a bond between two like atoms of a non-metal or metalloid to those atoms.", "Electrons between the atoms, as in an electride, count as an atom's unless the density has a maximum there.", "The remaining notes are on the crystal's structure and ground state.", "r²SCAN can choose the wrong magnetic order in a metal."], "caution": "The crystal's structure or ground state is in some doubt; see the notes after the results.", "structure": {"cell": {"a": 4.134, "b": 16.656, "c": 4.143}, "sites": [["Gd", "4c", 0, 0.1085, 0.25], ["Ni", "4c", 0, 0.32, 0.25], ["Ge", "4c", 0, 0.4579, 0.25], ["Ge", "4c", 0, 0.7493, 0.25]], "relaxed_in": "r²SCAN", "starting_structure": "a calculated one from the Open Quantum Materials Database"}, "values": {"mean_charges_e": {"Gd": 1.58, "Ni": -0.55, "Ge": -0.52}, "charges_of_unlike_sites_e": {"Ge1": -0.78, "Ge2": -0.25}, "mean_basin_volumes_Å3": {"Gd": 17.7, "Ni": 14.2, "Ge": 19.7}}, "ground_state": {"method": "r²SCAN", "program": "our DFT code", "energy_above_hull_meV_per_atom": 0, "magnetic_order": "antiferromagnetic"}, "notes_on_the_results": {"notes": ["The remaining notes are on the crystal's structure and ground state.", "Learned potentials relaxed some other structures of this formula and put them higher, and DFT didn't calculate them, so one may still be lower."]}, "run_times": {"this_property": ["Our DFT code, r²SCAN single point with Bader charges (8 atoms, 576 k-points, spin-polarised): 50 s on 16 vCPUs (AMD EPYC)."]}}